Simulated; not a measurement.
{"formula": "TaB2", "space_group": "P6/mmm", "property": "sound speeds, the Debye temperature, and rough estimates of the thermal conductivity", "method": {"name": "Christoffel's equation for sound, starting from the crystal as relaxed in LAK", "program": "VASP 6.6.1", "run_in": "LAK", "by_quantity": ["Debye temperature, longitudinal speed of sound, transverse speed of sound: LAK, from the elastic constants"], "in_general": "The elastic constants, from strained cells in the ground state's own method, give the speeds and the Debye temperature. Cahill's model gives the conductivity of a glass, and Slack's formula a rough one for the crystal, with no scattering calculated and the anharmonicity guessed from Poisson's ratio. In our test on 51 measured crystals, with r²SCAN's elastic constants, Slack's was typically off by a factor of 2.6, either way. The ground state's own program gives the stresses. Our own scripts fit the elastic constants to them, and apply the published formulas."}, "values": {"longitudinal_sound_speed_of_a_polycrystal_in_km/s": 6.91, "shear_sound_speed_of_a_polycrystal_in_km/s": 4.07, "Debye_mean_of_the_sound_speeds_in_km/s": 4.49, "highest_sound_speed_in_any_direction_in_km/s": 7.14, "lowest_sound_speed_in_any_direction_in_km/s": 3.55, "acoustic_impedance_of_a_polycrystal_in_MRayl": 83.6, "Debye_temperature_from_the_elastic_constants_in_K": 636, "least_lattice_thermal_conductivity_at_300_K_by_Cahill's_model_in_W/(m_K)": 1.47, "lattice_thermal_conductivity_at_300_K_by_Slack's_formula_in_W/(m_K)": null}, "structure": {"cell": {"a": 3.096, "c": 3.35}, "sites": [["Ta", "1a", 0, 0, 0], ["B", "2d", "1/3", "2/3", 0.5]], "relaxed_in": "LAK", "starting_structure": "a measured one from the Crystallography Open Database"}, "notes_on_the_results": {"notes": ["Sound, from the elastic constants by VASP's LAK: in a polycrystal 6.91 km/s lengthwise and 4.07 in shear, from a bulk modulus of 311 GPa, a shear modulus of 200 GPa and a density of 12.09 g/cm³. Its acoustic impedance is 83.6 MRayl.", "The three waves' speeds in km/s are 7.13, 4.40 and 4.18 along a; 6.04, 4.18 and 4.18 along c. Over all directions they range from 3.55 to 7.14.", "Debye temperature: 636 K, from a mean speed of 4.49 km/s, which is over the single crystal's directions and weights the slowest waves most.", "Cahill's model gives 1.47 W/(m K) at 300 K for the conductivity that its lattice would have as a glass, which is roughly the least that it could have.", "In LAK it is a metal, whose electrons carry and scatter heat, so Slack's estimate is left out."]}, "run_times": {"this_calculation": ["The learned potential PET-OMat, finite-difference Hessian to precondition DFT's relaxation, 4 runs (3 atoms): 1 to 10 s each on 4 vCPUs (AMD EPYC), summing to 22 s.", "VASP, LAK relaxation in a fixed cell for the elastic constants, 4 runs (3 atoms, 12,672 k-points): from 43 s (1 step) to 7.5 min (2 steps) on 16 vCPUs (Intel Xeon), summing to 17 min.", "Together these used 4.5 vCPU-hours."]}}